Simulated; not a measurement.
{"property": "capture of carriers at a defect's level", "host": "α-Al₂O₃", "formula": "Al2O3", "space_group": "R-3c", "defect": "Mo on a site of Al", "symbol": "Mo_Al", "level": "(+1/0)", "series": ["Capture at the levels of Mo_Al in α-Al₂O₃", "Capture at the (+1/0) level of Mo_Al in α-Al₂O₃, alone and with a neighbouring defect", "Capture at the (+1/0) level of defects on a site of Al in α-Al₂O₃", "Capture at the (+1/0) level of Mo on a cation's site, in several hosts"], "method": "Every value is calculated by DFT, and not measured, in our plane-wave PAW DFT code. Each is under its method's name: the screened hybrid HSE06; DD-r²SCAN, which is r²SCAN with a share of 1/ε∞ = 0.322 of unscreened exact exchange; the middle-range hybrid HISS; or plain r²SCAN, whose gap is too narrow. The cell has 190 sites, on r²SCAN's lattice, with one mean-value k-point and smooth cutoffs centred on 510 eV (HSE06 and HISS) and 540 eV (DD-r²SCAN and r²SCAN). Each charge's start came from a search of many sites, shapes and spins in r²SCAN and HSE06. HSE06 relaxed those starts. To find two states that a downhill path joins, one charge's structure is then given the other charge and relaxed. Each method relaxed both states at those spins, and followed each along the line through the minima, with closed shells kept unpolarised. Lower electronic states were searched for at both minima's structures, and not at the other points. The points take a looser SCF tolerance than the default, which moved a test's energy by under 0.2 meV. Where the carrier leaves its orbital on the defect, the difference of the two curves is extended as a straight line. Levels have Kumagai and Oba's correction (Phys. Rev. B 89, 195205), and count from that method's own band edges. The ions beyond the cell are added, as a second vibration that a point charge displaces, to the relaxation energies, Huang–Rhys factors, light, barriers and cross-sections. Cross-sections follow Alkauskas, Yan and Van de Walle (Phys. Rev. B 90, 075202), on each method's anharmonic curves. All take HSE06's electron–phonon coupling with the bands within 26 meV of the edge, uncorrected for the cell's charge, and a point charge's Sommerfeld factor at HSE06's harmonic mean mass. That analysis is by our own code. There is no spin–orbit coupling, dispersion term, vibrational entropy or narrowing of the gap by vibrations.", "lab_check": {"result": "This kind missed most of the marks that were set before it was compared with measurements. Only its levels passed. The figures are HSE06's, mostly for Si, Ge and GaN, and no gate oxide or silicon nitride was checked.", "levels": "Passed in HSE06 and DD-r²SCAN, and missed in the other two. 55 of 57 were found, and missed by 0.13 eV on average (10% of the gap), and by up to 0.67. DD-r²SCAN's missed by 0.13, HISS's by 0.18 and r²SCAN's by 0.28. Differences within a host missed by 0.14 eV, which is 90% of their mean size, though those over 0.2 eV had the right sign in 93% of pairs. The only three in oxides (Ga₂O₃ and ZnO) were all about 0.4 eV too shallow (34 to 71% of their depth). HSE06's gaps of GaN and AlN are 8% too narrow, and the other hybrids' 5 to 16% too wide. Oxides' gaps may be further off.", "relaxation_energies": "Missed. 20 were too large by 0.17 eV on average (53% of the measured mean), as an offset and not a factor, and the other hybrids' were larger still. In GaN about 0.07 eV of that comes from how the measured ones are defined. Changes within a host were good to 28%, and those over 0.1 eV had the right sign in 96% of pairs. Ten phonon energies were 37% too low, largely as they leave out the ions beyond the cell.", "light": "Missed. All 16 energies were too low, by 0.45 eV on average (17%; DD-r²SCAN's missed by 12% and HISS's by 11%) and by up to 1.3 in ZnO, though changes over 0.2 eV within a host all had the right sign. Ten widths in GaN were within 11% on average, but their order was unreliable.", "cross_sections": "Missed badly. 30 of 44 got a value. The 16 that release under three times their relaxation energy were off by a median factor of 10, and by up to 10⁵. The other 14 were off by a median factor of about 6,000, and by up to 10¹⁰ or more, nearly all too low, as were all 7 at attractive centres.", "barriers": "Missed. The cross-sections' own had a value for only 11, which missed by 0.02 eV on average, or as much as their size. Of the 16 classical barriers on the curves, 8 were under 0.1 eV, and the rest were 0.12 to 2.3 eV. So a high barrier or a small cross-section here doesn't show that the real capture is slow."}, "known_error": "A random sample, of 69 levels of 25 defects, was repeated in HSE06 in a cell about twice as large, at one k-point. In gaps over 2 eV the levels moved by 0.3% of the gap on average, the relaxation energies by 1.5% of their mean and the barriers by 5% of theirs. In narrower gaps those were 1.3%, 7% and 27%, the last mostly in a few cases. Cross-sections typically moved under twofold, but at worst by over 10⁵ (in Ge). By the later, fuller set of those repeats, about one in nine distances between the minima, and one in seven Huang–Rhys factors, moved by 10% or more. Searching 26 crossings in all coordinates changed their barriers by about 20% of their mean, and lowered 5 by over 0.1 eV. In a small cell, VASP's HSE06 repeated 172 sums of the two relaxation energies to 0.3% of their mean in the wider gaps, and to 0.5% in the narrower. In one more it ended in another electronic state, and was 55% higher. A barrier that rests on an extended curve is rough. Searching 47 defects again, with three times the random moves, found a state that was over 0.1 eV lower at 5 of their 154 stable charges (3%), all in oxides.", "definitions": "Q is the mass-weighted distance along the straight line from the higher charge's minimum (x = 0) to the lower's (x = 1). A charge's relaxation energy is its energy at the other's structure above its own minimum. Its phonon energy is from the cell's curvature along Q about that minimum, and its Huang–Rhys factor counts the phonons in its relaxation. A barrier on the curves is the least classical energy at which the two states meet, with the carrier at its band's edge. Tunnelling or a crossing off the line can make a real activation energy far lower, and a repulsive centre's field adds to it. Marcus's is (released − λ)²/4λ, for the mean relaxation energy λ, where the two are within twofold. A capture is inverted if it releases more than the final charge's relaxation energy. Light's energies are vertical ones, between the level and that band's edge. They're given where they lie in the gap and both charges keep the carrier on the defect, and don't show that it glows. A width is at half height, for a Gaussian. It takes one vibration along the line for all those in the cell, and so is narrower than they would give wherever soft and stiff ones both take part. A cross-section is for direct capture by many phonons alone, into one final structure, and is the coefficient over √(3kT/m), with the density-of-states mass. It leaves out capture through excited or hydrogen-like states, other vibrations, Auger capture and light, so a real one can be far larger. The carrier is taken to be in its band, though many oxides trap holes by themselves. A host's atom between the sites, with an empty site beside it, has sometimes just swung aside by about 1 Å, with its bonds whole. A small v is a vacancy.", "band_gap_eV": {"HSE06": 8.11, "DD-r²SCAN": 10.15, "HISS": 9.45, "r²SCAN": 7.15}, "level_above_valence_band_eV": {"HSE06": 3.45, "DD-r²SCAN": 4.23, "HISS": 3.9, "r²SCAN": 2.74}, "distance_between_the_minima_u½Å": {"HSE06": 0.9, "DD-r²SCAN": 0.92, "HISS": 0.92, "r²SCAN": 0.89}, "longest_move_of_an_atom_Å": {"HSE06": 0.08, "DD-r²SCAN": 0.08, "HISS": 0.08, "r²SCAN": 0.07}, "part_of_each_relaxation_energy_from_ions_beyond_the_cell_eV": 0.39, "states": [{"charge": 1, "net_spin_μB": 2, "structure_in_HSE06": "One Mo lies on a 6-fold site of Al, with 6 O at 1.96 to 2.04 Å.", "relaxation_energy_eV": {"HSE06": 1.09, "DD-r²SCAN": 1.15, "HISS": 1.16, "r²SCAN": 1.05}, "phonon_energy_meV": {"HSE06": 86, "DD-r²SCAN": 88, "HISS": 88, "r²SCAN": 85}, "Huang_Rhys_factor": {"HSE06": 12.0, "DD-r²SCAN": 12.0, "HISS": 12.0, "r²SCAN": 11.0}}, {"charge": 0, "net_spin_μB": 3, "structure_in_HSE06": "One Mo lies on a 6-fold site of Al, with 6 O at 2.03 to 2.08 Å.", "relaxation_energy_eV": {"HSE06": 1.11, "DD-r²SCAN": 1.18, "HISS": 1.18, "r²SCAN": 1.08}, "phonon_energy_meV": {"HSE06": 85, "DD-r²SCAN": 87, "HISS": 87, "r²SCAN": 84}, "Huang_Rhys_factor": {"HSE06": 12.0, "DD-r²SCAN": 13.0, "HISS": 13.0, "r²SCAN": 12.0}}], "electron_capture": {"reaction": "Mo_Al(+1) + e⁻ → Mo_Al(0)", "centre": "attractive", "energy_released_eV": {"HSE06": 4.67, "DD-r²SCAN": 5.92, "HISS": 5.55, "r²SCAN": 4.41}, "barrier_on_the_curves_eV": {"HSE06": "over 2.5", "DD-r²SCAN": "over 2.5", "HISS": "over 2.5", "r²SCAN": "over 2.5"}, "Marcus's_barrier_eV": {"HSE06": "over 2.5", "DD-r²SCAN": "over 2.5", "HISS": "over 2.5", "r²SCAN": "over 2.5"}, "emitted_light_eV": {"HSE06": 3.55, "DD-r²SCAN": 4.74, "HISS": 4.37, "r²SCAN": 3.34}, "its_width_at_0_K_eV": {"HSE06": 0.76, "DD-r²SCAN": 0.79, "HISS": 0.79, "r²SCAN": 0.75}, "absorbed_light_that_frees_the_carrier_eV": {"HSE06": 5.76, "DD-r²SCAN": 7.08, "HISS": 6.7, "r²SCAN": 5.46}, "doubts_on_the_cross_section": "In HSE06 the capture releases over three times its relaxation energy, where one vibration gives far too little, and other routes usually take over. An attractive centre often captures much faster through its hydrogen-like states.", "direct_multiphonon_cross_section_at_300_K_cm²": {"HSE06": "under 1e-24", "DD-r²SCAN": "under 1e-24", "HISS": "under 1e-24", "r²SCAN": "under 1e-24"}, "in_HSE06": {"coupling_eV_per_u½Å": 0.007, "coupling_taken_at": "Mo_Al(0)", "Sommerfeld_factor_at_300_K": 10.0}}, "hole_capture": {"reaction": "Mo_Al(0) + h⁺ → Mo_Al(+1)", "centre": "neutral", "energy_released_eV": {"HSE06": 3.45, "DD-r²SCAN": 4.23, "HISS": 3.9, "r²SCAN": 2.74}, "Marcus's_barrier_eV": {"HSE06": 1.25, "DD-r²SCAN": 2.01, "HISS": 1.6, "r²SCAN": 0.66}, "emitted_light_eV": {"HSE06": 2.36, "DD-r²SCAN": 3.07, "HISS": 2.74, "r²SCAN": 1.69}, "its_width_at_0_K_eV": {"HSE06": 0.74, "DD-r²SCAN": 0.77, "HISS": 0.77, "r²SCAN": 0.73}, "absorbed_light_that_frees_the_carrier_eV": {"HSE06": 4.56, "DD-r²SCAN": 5.4, "HISS": 5.08, "r²SCAN": 3.81}, "doubts_on_the_cross_section": "In HSE06 the capture releases over three times its relaxation energy, where one vibration gives far too little, and other routes usually take over.", "direct_multiphonon_cross_section_at_300_K_cm²": {"HSE06": 5.5e-23, "DD-r²SCAN": "under 1e-24", "HISS": 1.1e-24, "r²SCAN": 5.3e-20}, "in_HSE06": {"coupling_eV_per_u½Å": 0.019, "coupling_taken_at": "Mo_Al(+1)", "Sommerfeld_factor_at_300_K": 1.0, "coefficient_at_300_K_cm³_per_s": 4.4e-16, "cross_section_cm²": {"150 K": 4.9e-23, "450 K": 1.3e-22}, "its_activation_energy_near_300_K_eV": 0.03}}, "agreement_between_methods": {"the_level_lies": {"in the gap's lower half": "HSE06, DD-r²SCAN, HISS and r²SCAN"}, "the_lower_barrier_on_the_curves_is": {"the hole's": "HSE06, DD-r²SCAN, HISS and r²SCAN"}, "the_electron's_capture_is": {"inverted": "HSE06, DD-r²SCAN, HISS and r²SCAN"}, "the_hole's_capture_is": {"inverted": "HSE06, DD-r²SCAN, HISS and r²SCAN"}, "range_of_λ_among_the_hybrids_as_percent_of_its_mean": 6}, "atoms_in_HSE06": {"orbital_that_takes_the_carrier": "By Löwdin's projections at x = 0.5 and one k-point, which can make like atoms differ, it has 78% on Mo1 (mostly d), and 0% on the half of the atoms that is furthest from the defect.", "bonds_and_near_distances_that_change_most_Å_from_+1_to_0": ["O1–Mo1 1.956 → 2.032", "O2–Mo1 1.958 → 2.032", "O3–Mo1 1.959 → 2.032", "O1–Al1 1.951 → 1.889", "O2–Al2 1.950 → 1.889", "O3–Al3 1.949 → 1.889"], "columns": "atom | place at x = 0, in Å from the defect's middle | move to x = 1, in Å | moments at x = 0 and 1, in μB | Bader charges likewise", "nearest_atoms": ["Mo1 | 0.00 0.00 0.00 | 0.00 0.00 -0.01 | 1.55 2.34 | 2.37 1.92", "O1 | -0.96 -1.46 0.88 | -0.06 -0.05 0.01 | 0.07 0.08 | -1.54 -1.62", "O2 | 1.75 -0.10 0.88 | 0.07 -0.03 0.01 | 0.07 0.08 | -1.54 -1.62", "O3 | -0.79 1.56 0.88 | -0.01 0.07 0.01 | 0.07 0.08 | -1.54 -1.61", "O4 | 0.72 1.31 -1.38 | 0.01 0.04 -0.03 | 0.04 0.06 | -1.58 -1.62", "O5 | 0.77 -1.28 -1.38 | 0.02 -0.03 -0.03 | 0.04 0.06 | -1.58 -1.62", "O6 | -1.50 -0.03 -1.38 | -0.04 -0.01 -0.03 | 0.04 0.06 | -1.58 -1.62", "Al1 | -2.40 -1.39 2.19 | 0.01 -0.01 -0.01 | 0.01 0.01 | 2.59 2.59", "Al2 | 2.41 -1.38 2.19 | 0.00 0.01 -0.01 | 0.01 0.01 | 2.59 2.59", "Al3 | -0.01 2.78 2.19 | -0.01 -0.01 -0.01 | 0.01 0.01 | 2.59 2.59"]}, "curves_in_HSE06": {"columns": "x | Q in u½Å | the cell's energy in eV above its own minimum, of Mo_Al(+1) | of Mo_Al(0). Brackets mark a point that the curve leaves out, as one charge's electrons are changing their state there or before it, and a dash one that wasn't obtained.", "points": ["-1.86 | -1.68 | 2.607 | 6.052", "-1.37 | -1.24 | 1.406 | 4.142", "-0.91 | -0.82 | 0.605 | 2.652", "-0.44 | -0.40 | 0.143 | 1.508", "0.00 | 0.00 | 0.000 | 0.718", "0.25 | 0.23 | 0.044 | 0.402", "0.50 | 0.45 | 0.177 | 0.178", "0.75 | 0.68 | 0.395 | 0.044", "1.00 | 0.90 | 0.698 | 0.000", "1.44 | 1.31 | 1.439 | 0.138", "1.93 | 1.74 | 2.530 | 0.597", "2.42 | 2.19 | 3.946 | 1.397", "2.95 | 2.66 | 5.747 | 2.597"]}, "host_crystal": {"primitive_cell_Å": ["-4.7596 0.0000 0.0000", "2.3798 -4.1219 0.0000", "-2.3798 1.3740 4.3321"], "supercell_matrix": [[-2, -3, -1], [0, 2, -1], [3, 0, -1]], "nearest_image_Å": 12.7, "means_over_directions_in_r²SCAN": {"optical_permittivity": 3.1, "static_permittivity": 10.1, "mean_longitudinal_optical_phonon_meV": 108}, "masses_of_one_band_and_valley_in_HSE06": {"electron": {"density_of_states": 0.38, "harmonic_mean": 0.38}, "hole": {"density_of_states": 2.1, "harmonic_mean": 0.9}}}, "run_times": ["HSE06 relaxation and search for lower electronic states in our DFT code, 3 runs (190 atoms): 22 to 42 s each on one H100.", "HSE06 in our DFT code: both charges' relaxations, the points of both curves, and the searches for lower electronic states (190 atoms): 196 s on one H100.", "HSE06 relaxation of the perfect supercell, and band edges in the primitive cell, in our DFT code (190 atoms): 22 s on one H200.", "HSE06 electron–phonon couplings with the band edges in our DFT code (190 atoms): 152 s on one H100.", "DD-r²SCAN in our DFT code: both charges' relaxations, the points of both curves, and the searches for lower electronic states (190 atoms): 260 s on one H100.", "DD-r²SCAN relaxation of the perfect supercell, and band edges in the primitive cell, in our DFT code (190 atoms): 14 s on one H200.", "HISS in our DFT code: both charges' relaxations, the points of both curves, and the searches for lower electronic states (190 atoms): 244 s on one H100.", "HISS relaxation of the perfect supercell, and band edges in the primitive cell, in our DFT code (190 atoms): 28 s on one H200.", "r²SCAN in our DFT code: both charges' relaxations, the points of both curves, and the searches for lower electronic states (190 atoms): 829 s on 32 vCPUs (AMD EPYC 9755).", "r²SCAN relaxation of the perfect supercell, and band edges in the primitive cell, in our DFT code (190 atoms): 12 s on 32 vCPUs (AMD EPYC)."]}